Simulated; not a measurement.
{"formula": "V2P", "space_group": "Pnma", "property": "vacancy", "of": {"defect": "V vacancy", "site": ["V", "4c", 0.1393, 0.25, 0.5584], "charge": 0}, "method": {"name": "r²SCAN supercell, relaxed in a fixed cell", "program": "dft", "known_error": "In 25 pure metals the vacancy's energy was 0.3 eV from the measured one on average and up to 1.1 eV off; no alloy or metallic compound was checked, and of magnetic compounds only two oxides, whose O vacancies were 0.3 and 0.9 eV too high."}, "notes": ["It is in a supercell of 72 atoms that repeats every 9.7 Å.", "In the compound the chemical potential of V is at most its element's, and wherever it is lower, the vacancy costs less by as much.", "An element's sites are numbered in the order in which the structure lists them."], "caution": "The crystal's structure or ground state is in some doubt; see the notes after the results.", "values": {"formation_energy_with_its_atom_put_in_its_element_eV": 1.26, "the_same_with_no_atom_moved_eV": 1.68, "element_as": "bcc V (space group Im-3m)", "change_of_net_moment_muB": 0.0}, "structure": {"cell": {"a": 6.128, "b": 3.264, "c": 7.526}, "sites": [["V", "4c", 0.0425, 0.25, 0.168], ["V", "4c", 0.1393, 0.25, 0.5584], ["P", "4c", 0.251, 0.25, 0.8581]], "relaxed_in": "r²SCAN", "starting_structure": "a calculated one from the Materials Project"}, "ground_state": {"method": "r²SCAN", "program": "dft", "energy_above_hull_meV_per_atom": 0, "magnetic_order": "none"}, "notes_on_the_results": {"notes": ["Of the sites that DFT relaxed, the cheapest is V2.", "Relaxing moves the nearest atoms: 4 P by 0.13 Å inwards on average; 4 V by 0.02 Å inwards on average.", "A learned potential (PET-OMat) gave DFT its first guesses, and found no other low minimum by pushing the atoms around this vacancy. Also relaxed: V1, 0.60 eV higher (its largest move is P's 0.10 Å). That comparison is only on the relaxation's coarser k-points.", "The remaining notes are on the crystal's structure and ground state.", "Learned potentials relaxed some other structures of this formula and put them higher, and DFT didn't calculate them, so one may still be lower."]}, "run_times": {"this_property": ["The learned potential PET-OMat, relaxations of a supercell with a vacancy (71 atoms, 2 defect positions): 30 s on 16 vCPUs (AMD EPYC).", "r²SCAN relaxation in a fixed cell, 4 runs (3×3×3 k-mesh): from 1.9 min (71 atoms, 5 steps) to 5.0 min (71 atoms, spin-polarised, 3 steps) on 16 vCPUs (Intel Xeon), summing to 11 min.", "r²SCAN single point, 8 runs: from 16 s (12 atoms, 900 k-points) to 8.0 min (71 atoms, 3×3×3 k-mesh, spin-polarised) on 16 vCPUs (Intel Xeon), summing to 33 min.", "r²SCAN single point (12 atoms, 162 k-points): 15 s on 4 vCPUs (Intel Xeon).", "Together these used 12 vCPU-hours.", "Its runs, timed or not, include those on the perfect crystal, but not any shared ones behind its element's energy."]}}